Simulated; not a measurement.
{"formula": "C6H8O3", "space_group": "P2_1/c", "property": "refractive index and optical absorption", "method": {"name": "r²SCAN+rVV10 by independent particles, moved to HSE06's gap, without excitons, local fields, phonons or spin–orbit coupling", "program": "dft", "known_error": "In our tests on three crystals of molecules or rare-gas atoms the refractive index was 6 to 9% too high, partly because their relaxed cells are denser than the measured ones."}, "notes": ["The onsets rest on HSE06's gap, which is too narrow in such crystals, and leave out excitons, which lower a real edge and so take back much of that error, or reverse it. In our two tests, that gap lay 0.3 and 0.4 eV above the measured edge of absorption.", "Coordinates of k are in the reciprocal axes of the conventional cell.", "The remaining notes are on the crystal's structure and ground state.", "In a crystal of molecules, the gap in r²SCAN+rVV10 was typically 35 to 45% narrower than by G₀W₀ in our tests."], "values": {"refractive_index_at_long_wavelengths": 1.62, "electronic_permittivity": 2.61, "refractive_index_at_589_nm": 1.63, "refractive_index_at_589_nm_by_polarisation": {"at 47° from c": 1.6, "along b": 1.61, "at 25° from a": 1.68}, "birefringence_at_long_wavelengths": 0.074, "birefringence_at_589_nm": 0.078, "abbe_number": 61, "onset_of_direct_absorption_at_1_per_μm_eV": 5.49, "onset_above_band_gap_eV": 0.22, "onset_of_direct_absorption_at_10_per_μm_eV": 7.15, "direct_absorption_at_589_nm_per_μm": 0, "efficiency_of_an_ideal_solar_cell_0.5_μm_thick_by_direct_absorption_percent": 0.0}, "structure": {"cell": {"a": 7.799, "b": 7.755, "c": 9.845, "beta": 111.57}, "sites": [["C", "4e", 0.0541, 0.1994, 0.1034], ["C", "4e", 0.1149, 0.7319, 0.3617], ["C", "4e", 0.1997, 0.5705, 0.3214], ["C", "4e", 0.2734, 0.6844, 0.9869], ["C", "4e", 0.3996, 0.6162, 0.362], ["C", "4e", 0.4418, 0.7175, 0.9464], ["H", "4e", 0.0724, 0.6828, 0.7664], ["H", "4e", 0.1374, 0.5341, 0.2065], ["H", "4e", 0.1932, 0.0418, 0.8875], ["H", "4e", 0.2481, 0.5483, 0.9996], ["H", "4e", 0.2897, 0.0895, 0.1769], ["H", "4e", 0.2899, 0.7508, 0.0888], ["H", "4e", 0.425, 0.2221, 0.4633], ["H", "4e", 0.4545, 0.6196, 0.8699], ["O", "4e", 0.0774, 0.2549, 0.9957], ["O", "4e", 0.1796, 0.1045, 0.2045], ["O", "4e", 0.4908, 0.0289, 0.171]], "relaxed_in": "r²SCAN+rVV10", "starting_structure": "a measured one from the Crystallography Open Database"}, "ground_state": {"method": "r²SCAN+rVV10", "program": "dft", "energy_above_hull_meV_per_atom": 150, "magnetic_order": "none"}, "notes_on_the_results": {"notes": ["Every transition is moved up by 1.32 eV, which makes the least direct gap 5.27 eV, as in HSE06. That is also its band gap.", "The transition across r²SCAN+rVV10's least direct gap, at the zone-boundary point k = (0.5, 0, 0), is forbidden or nearly so: its Kane energy 2|p|²/m is under 0.01 eV. The first transition at that point whose mean Kane energy is 1 eV or more lies 2.80 eV higher.", "Some polarisation reaches 1 per μm at 5.47 eV, and at 5.81 eV all of them do, a spread of 0.34 eV. The first polarisation lies at 15° from a and the last at 37° from c, 89° apart.", "Up to 12 eV, the mean ε₂, smoothed by 0.1 eV, has peaks of 0.17 at 6.0 eV, 3.8 at 8.4 eV, 1.5 at 9.5 eV and 1.9 at 10.7 eV.", "The remaining notes are on the crystal's structure and ground state.", "Its volume ends 6% smaller than in the measured structure from which it began. The calculation leaves out thermal and zero-point expansion."]}, "run_times": {"this_property": ["HSE06 single point with band energies (68 atoms, 12 k-points, bands at 6 k-points): 43 s on 16 vCPUs (Intel Xeon).", "r²SCAN+rVV10 single point with independent-particle optics (68 atoms, 30 k-points, 247 bands, k·p interpolation between the k-points): 61 s on 16 vCPUs (Intel Xeon).", "r²SCAN+rVV10 single point with independent-particle optics (68 atoms, 30 k-points, 1 k-point for the optics, 97 empty bands): 29 s on 16 vCPUs (Intel Xeon).", "Together these used 35 vCPU-minutes."]}}